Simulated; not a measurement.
{"formula": "MgB12C2", "space_group": "Imma", "property": "Bader charges", "method": {"name": "r²SCAN, with Bader's analysis of the density", "program": "our DFT code", "known_error": "In our tests on over 100 crystals, our DFT code's and VASP's mean charges of an element differed by 0.01 e in the median, and by about 0.3 e at most, in perchlorates, where our DFT code's match a calculation with all the electrons."}, "notes": ["Sites are numbered by element in the order of the structure's list, and are given only where an element's atoms differ by 0.05 e or more.", "A Bader charge is not an oxidation state: in a salt it's usually smaller, and in an alloy it also counts how the atoms share the space.", "Our own script averages the atoms' charges, and gives any maximum of the density on a bond between two like atoms of a non-metal or metalloid to those atoms.", "The remaining notes are on the crystal's structure and ground state.", "The gap in r²SCAN is typically 20 to 30% too narrow, by our tests."], "structure": {"cell": {"a": 5.603, "b": 9.802, "c": 7.915}, "sites": [["Mg", "4e", 0, 0.25, 0.1379], ["B", "8h", 0, 0.0936, 0.6814], ["B", "8h", 0, 0.1671, 0.4794], ["B", "16j", 0.1615, 0.064, 0.3396], ["B", "16j", 0.2396, 0.085, 0.948], ["C", "8h", 0, 0.1619, 0.871]], "relaxed_in": "r²SCAN", "starting_structure": "a calculated one from the Materials Project"}, "values": {"mean_charges_e": {"Mg": 1.74, "B": 0.16, "C": -1.81}, "charges_of_unlike_sites_e": {"B1": 0.62, "B2": -0.11, "B3": -0.33, "B4": 0.54}, "mean_basin_volumes_Å3": {"Mg": 5.2, "B": 6.6, "C": 12.1}}, "ground_state": {"method": "r²SCAN", "program": "our DFT code", "energy_above_hull_meV_per_atom": 0, "magnetic_order": "none"}, "run_times": {"this_property": ["Our DFT code, r²SCAN single point with Bader charges (30 atoms, 192 k-points): 10 s on 16 vCPUs (AMD EPYC)."]}}